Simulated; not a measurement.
{"formula": "AlPSe3S", "space_group": "P1", "property": "surface energy and band edges", "of": {"face": "(0 0 1)", "terminations": ["half a plane of P, with SeS at 1.12 Å beneath it as cut", "half a plane of P, with 2 Se at 1.17 Å beneath it as cut"]}, "method": {"name": "r²SCAN+rVV10 on a slab, with HSE06 for the band edges that are marked so", "program": "dft", "known_error": "In our tests on ten faces, ionisation energies were on average 0.4 eV off in HSE06 and 0.8 in r²SCAN, and up to 1.1 and 1.7 too low (MgO), and seven faces' affinities 0.3 and 0.4 eV off on average, and up to 0.9 and 1.2; the surface energy is untested."}, "notes": ["The band edges are the crystal's own, and leave out the face's states in the gap, which either side may hold.", "The cut leaves half of one plane on each side, and a face that ends in a whole plane can have very different values.", "The cut breaks 4.6 P–Se (2.21 to 2.22 Å) and 1.5 P–S (2.06 Å) bonds per nm², for the two new faces together.", "The slab's two sides differ, so its energy and stress are their means, and any pair of numbers is in the order of the terminations.", "The slab is bare and stoichiometric. A learned potential (PET-OMat) chose its cut and starting positions, from which r²SCAN+rVV10 relaxed it, with its middle held. A reconstruction may have been missed.", "The remaining notes are on the crystal's structure and ground state.", "The gap in r²SCAN+rVV10 is typically 20 to 30% too narrow, by our tests."], "caution": "Some of these results are doubtful; see the notes after them.", "structure": {"cell": {"a": 5.7, "b": 5.774, "c": 6.051, "alpha": 61.62, "beta": 62.75, "gamma": 89.98}, "sites": [["Al", "1a", 0, 0, 0], ["P", "1a", 0.7588, 0.2481, 0.5092], ["Se", "1a", 0.1212, 0.1493, 0.2516], ["Se", "1a", 0.4078, 0.8826, 0.7619], ["Se", "1a", 0.6384, 0.5944, 0.2527], ["S", "1a", 0.8559, 0.345, 0.7494]], "relaxed_in": "r²SCAN+rVV10", "starting_structure": "a calculated one from the Open Quantum Materials Database", "slab": {"atoms": 72, "thickness_A": 27.3, "surface_cell": {"a": 8.11, "b": 8.11, "gamma": 89.3}}}, "values": {"mean_surface_energy_J_per_m2": 0.59, "ionisation_energy_eV": [6.29, 6.22], "electron_affinity_eV": [4.58, 4.51], "ionisation_energy_hse06_eV": [6.61, 6.54], "electron_affinity_hse06_eV": [4.28, 4.21], "filled_surface_states_above_valence_top_eV": 0.33, "empty_surface_states_below_conduction_bottom_eV": 0.36, "mean_tensile_surface_stress_averaged_over_directions_N_per_m": 0.6, "outer_atoms_move_out_from_slab_middle_A": [{"P": -0.89}, {"P": -0.75}]}, "ground_state": {"method": "r²SCAN+rVV10", "program": "dft", "energy_above_hull_meV_per_atom": 10, "magnetic_order": "none"}, "notes_on_the_results": {"notes": ["Relaxing forms new Se–S bonds of 2.27 Å.", "It moves P atoms by up to 1.6 Å, so the values are of a face that has rearranged, and may no longer end as it was cut."]}, "run_times": {"this_property": ["The learned potential PET-OMat, first guess at the structure, which DFT may not use (6 atoms): 9 s on 4 vCPUs (Intel Xeon).", "The learned potential PET-OMat, screening and relaxations of candidate slabs, 6 runs (at most 128 atoms): from 61 s (1 face) to 2.6 min (12 faces) on 16 vCPUs, summing to 9.4 min.", "r²SCAN+rVV10 single point, 39 runs: from 6 s (12 atoms, 64 k-points) to 4.8 min (84 atoms, 36 k-points, cell with vacuum) on 16 vCPUs, summing to 38 min.", "r²SCAN+rVV10 single point, 7 runs: from 10 s (6 atoms, 96 k-points) to 16 s (12 atoms, 54 k-points) on 4 vCPUs (AMD EPYC), summing to 80 s.", "r²SCAN+rVV10 relaxation in a fixed cell, 6 runs (cell with vacuum): from 26 s (30 atoms, 6 k-points, 8 steps) to 64 s (48 atoms, 4 k-points, 8 steps) on 16 vCPUs (AMD EPYC), summing to 4.3 min.", "r²SCAN+rVV10 single point with band energies, 3 runs (cell with vacuum): from 68 s (42 atoms, 12 k-points, bands at 22 k-points) to 2.2 min (72 atoms, 9 k-points, bands at 20 k-points) on 16 vCPUs (AMD EPYC), summing to 4.7 min.", "r²SCAN+rVV10 single point with band energies, 2 runs (6 atoms, bands at 1 k-point): 8 s (48 k-points) and 10 s (4×4×4 k-mesh) on 4 vCPUs (AMD EPYC).", "HSE06 single point with band energies (6 atoms, 4×4×4 k-mesh, bands at 2 k-points): 15 s on 16 vCPUs (AMD EPYC).", "HSE06 single point, 3 runs (cell with vacuum): from 44 s (30 atoms, 4 k-points) to 87 s (48 atoms, 4 k-points) on 16 vCPUs (AMD EPYC), summing to 3.3 min.", "Together these used 16 vCPU-hours.", "These runs were for 12 cuts of its faces together."]}}